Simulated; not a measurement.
{"formula": "MgPd9Zn2", "space_group": "P4/mmm", "property": "electric field gradients and quadrupole couplings", "method": {"name": "r²SCAN", "program": "our DFT code", "known_error": "In our tests on 74 crystals, 83 quadrupole couplings of various elements lay typically 10% from the measured ones, and within 25% four times in five, though small ones can be far off."}, "notes": ["The gradients are for atoms at rest. Vzz is the tensor's principal value of largest size. A coupling is the size of eQVzz/h, for the isotope's tabulated quadrupole moment Q (Stone, IAEA, INDC(NDS)-0833, 2021). A site's number counts its element's sites in the structure's order."], "caution": "Some of these results are doubtful; see the notes after them.", "values": {"sites": {"Mg": {"Vzz_1e21_V_per_m2": 0.04}, "Pd1": {"Vzz_1e21_V_per_m2": -4.45, "asymmetry": 0.0, "isotope": "105Pd", "quadrupole_coupling_size_MHz": 71.0, "highest_NQR_line_MHz": 21.3}, "Pd2": {"Vzz_1e21_V_per_m2": -1.21, "asymmetry": 0.62, "isotope": "105Pd", "quadrupole_coupling_size_MHz": 19.4, "highest_NQR_line_MHz": 5.46}, "Pd3": {"Vzz_1e21_V_per_m2": -1.36, "asymmetry": 0.0, "isotope": "105Pd", "quadrupole_coupling_size_MHz": 21.7, "highest_NQR_line_MHz": 6.52}, "Pd4": {"Vzz_1e21_V_per_m2": -2.71, "asymmetry": 0.12, "isotope": "105Pd", "quadrupole_coupling_size_MHz": 43.3, "highest_NQR_line_MHz": 12.9}, "Zn": {"Vzz_1e21_V_per_m2": -0.11, "asymmetry": 0.0, "Vzz_axis": "along c", "isotope": "67Zn", "quadrupole_coupling_size_MHz": 0.316, "highest_NQR_line_MHz": 0.095}}}, "structure": {"cell": {"a": 3.893, "c": 11.667}, "sites": [["Mg", "1a", 0, 0, 0], ["Pd", "1c", 0.5, 0.5, 0], ["Pd", "2e", 0, 0.5, 0.5], ["Pd", "2h", 0.5, 0.5, 0.3349], ["Pd", "4i", 0, 0.5, 0.1713], ["Zn", "2g", 0, 0, 0.3366]], "relaxed_in": "r²SCAN", "starting_structure": "a calculated one from the Alexandria database"}, "ground_state": {"method": "r²SCAN", "program": "our DFT code", "energy_above_hull_meV_per_atom": 44, "magnetic_order": "none"}, "notes_on_the_results": {"notes": ["At Zn, a coarser mesh of k-points changes the gradient by 11%.", "The gradient at Pd1, Pd2, Pd3 and Pd4 is what is left of large parts that cancel. In our repeats of gradients over 0.3 × 10²¹ V/m² that passed our other checks, our DFT code's and VASP's sizes differed by over a quarter at 3 of 36 sites of Pd and 12 of 55 of Pt.", "At Mg, Pd1, Pd2, Pd3 and Pd4, a coarser mesh of k-points may change the gradient by up to a quarter, or by 0.04 × 10²¹ V/m² where it is small.", "At Mg the asymmetry comes out as 0.00, and 25Mg's coupling and highest NQR line as 0.176 and 0.053 MHz. Only Vzz is given as a value, and it shows only that the gradient is near zero, since in a metal so small a one may be mostly the k-mesh's noise."]}, "run_times": {"this_property": ["Our DFT code, r²SCAN single point with electric field gradients (12 atoms, 1,024 k-points): 9 s on 16 vCPUs (AMD EPYC).", "Our DFT code, r²SCAN single point with electric field gradients (12 atoms, 486 k-points): 15 s on 4 vCPUs (AMD EPYC).", "Together these used 3.4 vCPU-minutes."]}}